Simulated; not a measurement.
{"formula": "K2SrP4O12", "space_group": "I-4", "property": "point defect", "of": {"defect": "La on Sr's site"}, "method": {"name": "r²SCAN supercell at one k-point, searched from several starting structures in PBEsol, corrected for its size, and set against HSE06's band edges", "program": "VASP 6.6.1, with our DFT code for the band edges and the permittivity, and pydefect 0.10.1 for the correction", "known_error": "Twenty donors' levels were 0.15 eV from measured ones on average, but the seven deeper than 0.1 eV were 0.4 off and the worst 1.4; formation energies were 0.5 eV off for Schottky and Frenkel pairs, nearly all in halides, and a like calculation of neutral oxygen vacancies was 0.8 eV off."}, "notes": ["Charges from +1 to −1 were calculated, in a supercell of 76 atoms whose images lie 10.5 Å apart. There, at one k-point, VASP relaxed eight defect structures with PBEsol, and then, with r²SCAN, the best at each charge that the defect held. A relaxation stops, often at its first step in the second functional, once it is predicted to gain under 4 meV more in the first or 8 meV in the second, and that gain is counted. One that runs out of steps may have up to 50 meV left. The size correction (after Kumagai and Oba) uses a static permittivity of 5.5 to 6.1 by axis.", "Where La has a partly filled d or f shell, its levels are less sure, since r²SCAN misplaces such a shell.", "The remaining notes are on the crystal's structure and ground state.", "The gap in r²SCAN is typically 20 to 30% too narrow, by our tests."], "caution": "Some of these results are doubtful; see the notes after them.", "structure": {"cell": {"a": 7.441, "c": 10.164}, "sites": [["K", "4e", 0, 0, 0.1737], ["Sr", "2c", 0, 0.5, 0.25], ["P", "8g", 0.1586, 0.2193, 0.5338], ["O", "8g", 0.0535, 0.8045, 0.5651], ["O", "8g", 0.1134, 0.6926, 0.0415], ["O", "8g", 0.1887, 0.7521, 0.3369]], "relaxed_in": "r²SCAN", "starting_structure": "a measured one from the Crystallography Open Database"}, "values": {"host_band_gap_eV": 7.64, "stable_charges": [1, 0], "further_charges_may_be_stable": true, "transition_levels": [{"charges": "+1/0", "above_valence_band_eV": null, "below_conduction_band_eV": null}], "formation_energy_with_fermi_level_at_valence_band_top_eV": {"+1": -4.05, "0": null}, "formation_energy_with_fermi_level_in_mid_gap_eV": -0.23, "growth_for_these_energies": {"favours_the_defect": "most", "chemical_potentials_from_elements_at_0_K_eV": {"La": -7.03, "Sr": -5.74}, "in_equilibrium_with": ["elemental P", "solid KPO₃ from the Materials Project", "solid LaPO₄ from the Materials Project", "solid KLaP₄O₁₂ from the Materials Project"]}, "unpaired_electrons": {"+1": 0, "0": 1}}, "ground_state": {"method": "r²SCAN", "program": "our DFT code", "energy_above_hull_meV_per_atom": 0, "magnetic_order": "none"}, "notes_on_the_results": {"notes": ["Aligned by the mean electrostatic potential, HSE06's valence-band top lies 0.84 eV below r²SCAN's, and its conduction-band bottom 0.27 eV above r²SCAN's, whose gap is 6.53 eV with the supercell's settings. Unless it is said below, a deep level stays put while those edges move, so its depth changes by that edge's shift.", "It isn't known whether the defect can turn negative.", "At a charge of +1, it has 8 O at 2.44 to 2.58 Å, where Sr had 8 O at 2.50 to 2.69 Å. At a charge of 0 the defect has the localised electron. 100% of its orbital is on one La. The La's 8 bonds to O, of 2.44 to 2.58 Å, lengthen by between 0.14 and 0.20 Å.", "The following capture's numbers are only for information, and aren't settled, since the energy of one of its two charges isn't. At a charge of 0 the defect can capture a hole from the valence-band top, which frees 5.24 eV. The atoms then move, by 3.9 amu^½ Å in mass-weighted distance, and give 1.41 eV to phonons, so the emission peaks at 3.84 eV. Of that relaxation, 0.49 eV is the correction for the cell's size, mostly for the ions' polarisation beyond it. The motion and its forces are only those within the cell. By the forces that set off that motion, the phonons' mean energy is 68 meV, and so the Huang–Rhys factor is 21. That makes the band 0.73 eV wide at half its height in the cold, and 0.78 eV at 300 K. The two states' parabolas cross 2.6 eV up, which is the classical barrier to capture without light. Any error in HSE06's gap passes into these energies.", "At a charge of 0 the electron settles on La, whose empty 4f levels r²SCAN puts too low, so that charge's energy and levels aren't settled.", "These numbers aren't settled, and are only for information. With the Fermi level at the valence-band top, the formation energy came out at 1.20 eV at a charge of 0. A localised carrier's energy is from an orbital of the distorted cell without it, and moves with its band edge from r²SCAN to HSE06. Counted from the valence-band top, the runs put the level (+1/0) at 5.24 eV.", "O₂ is taken as no richer than at 1000 K and 1 bar, and all else is at 0 K. With the Fermi level less than 4.05 eV above the valence-band top its energy is below zero, so it would form until it had pushed the Fermi level back.", "Only the nearest neighbours are listed, so longer bonds may be left out. HSE06 often makes so wide a gap too narrow, by a few tenths of an eV or, in the widest, by over 2 eV, so levels may lie further from one edge or both than is given, and one just inside the true gap may be missed. The edges' error also passes into the formation energies of charged states, and of those with a shallow or localised carrier."]}, "run_times": {"this_property": ["Our DFT code, r²SCAN single point (19 atoms, 45 k-points): 7 s on 4 vCPUs (Intel Xeon).", "Our DFT code, HSE06 single point with band energies (19 atoms, 16 k-points, bands at 1 k-point): 42 s on 16 vCPUs (Intel Xeon).", "Our DFT code, r²SCAN single point with band energies (19 atoms, 4×4×4 k-mesh, bands at 4 k-points): 13 s on 4 vCPUs (Intel Xeon).", "Our DFT code, r²SCAN DFPT Γ-point phonons, permittivity and Born charges with their ground state (19 atoms, 45 k-points): 7.2 min on 16 vCPUs (Intel Xeon).", "pydefect, finite-size charge corrections, 15 runs: 2 to 4 s each on 4 vCPUs (AMD EPYC), summing to 44 s.", "Its runs, timed or not, include those on the perfect crystal, and any on an element, but not those behind its hull of competing phases."]}}